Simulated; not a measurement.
{"formula": "BaSe2O5", "space_group": "P2_1/c", "property": "vacancy", "of": {"defect": "Ba vacancy", "charge": 0}, "method": {"name": "r²SCAN supercell, relaxed in a fixed cell", "program": "dft", "known_error": "In 25 pure metals the vacancy's energy was 0.3 eV from the measured one on average and up to 1.1 eV off, and five vacancies other than O's in compounds with a gap were 0.2 to 1.1 eV too low; no alloy or metallic compound was checked, and of magnetic compounds only two oxides, whose O vacancies were 0.3 and 0.9 eV too high."}, "notes": ["It is in a supercell of 96 atoms that repeats every 11.0 Å.", "In the compound the chemical potential of Ba is at most its element's, and wherever it is lower, the vacancy costs less by as much.", "Only the neutral defect was calculated, though in a crystal with a gap a charged one may cost less.", "The remaining notes are on the crystal's structure and ground state.", "The gap in r²SCAN is typically 20 to 30% too narrow, by our tests."], "caution": "Some of these results are doubtful; see the notes after them.", "values": {"formation_energy_with_its_atom_put_in_its_element_eV": 11.28, "the_same_with_no_atom_moved_eV": 12.04, "element_as": "bcc Ba (space group Im-3m)", "change_of_net_moment_muB": 2.0}, "structure": {"cell": {"a": 4.577, "b": 11.756, "c": 9.786, "beta": 92.48}, "sites": [["Ba", "4e", 0.2434, 0.1692, 0.4619], ["Se", "4e", 0.1852, 0.6053, 0.7436], ["Se", "4e", 0.2688, 0.5808, 0.355], ["O", "4e", 0.1169, 0.0358, 0.1578], ["O", "4e", 0.1554, 0.1566, 0.7584], ["O", "4e", 0.2335, 0.6913, 0.4598], ["O", "4e", 0.2404, 0.5585, 0.9043], ["O", "4e", 0.2887, 0.6388, 0.2001]], "relaxed_in": "r²SCAN", "starting_structure": "a calculated one from the Materials Project"}, "ground_state": {"method": "r²SCAN", "program": "dft", "energy_above_hull_meV_per_atom": 0, "magnetic_order": "none"}, "notes_on_the_results": {"notes": ["Relaxing moves the nearest atoms: 9 O by 0.11 to 0.31 Å outwards.", "The crystal's gap in r²SCAN is 3.94 eV, and the vacancy leaves 2.0 empty states about 0.2 eV above the valence band.", "Many real oxides, nitrides and halides trap a hole on one or two anions beside a cation's vacancy, and a functional without exact exchange tends to spread it. So such a vacancy's empty levels may lie much deeper in the gap, and nothing here shows that it is a shallow acceptor.", "A learned potential (PET-OMat) gave DFT its first guess. It also pushed the atoms around this vacancy to look for other minima, and the lowest that it reached in that way led DFT to the same energy as another starting structure. From the undistorted crystal, DFT reached the same energy. Four further starting structures for DFT had a new bond between two of the vacancy's anions. Those gave no clearly lower form. Also relaxed: the same site from a starting structure with bonded anions, 0.25 eV higher (its largest move is O's 1.42 Å and its shortest new contact is O–O at 1.44 Å); the same site from a starting structure with bonded anions, 0.43 eV higher (its largest move is O's 1.79 Å and its shortest new contact is O–O at 1.40 Å); the same site from a starting structure with bonded anions, 0.85 eV higher (its largest move is O's 0.75 Å and its shortest new contact is O–O at 1.50 Å); the same site from a starting structure with bonded anions, 1.11 eV higher."]}, "run_times": {"this_property": ["The learned potential PET-OMat, relaxations of a supercell with a vacancy (95 atoms, 1 defect position): 3.9 min on 16 vCPUs (AMD EPYC).", "r²SCAN relaxation in a fixed cell, 11 runs (4 k-points): from 42 s (95 atoms, 13 steps) to 3.6 min (95 atoms, spin-polarised, 19 steps) on 16 vCPUs, summing to 17 min.", "r²SCAN single point, 23 runs: from 14 s (32 atoms, 36 k-points) to 2.6 min (95 atoms, 4 k-points, spin-polarised) on 16 vCPUs (Intel Xeon), summing to 25 min.", "r²SCAN single point (32 atoms, 12 k-points): 26 s on 4 vCPUs (Intel Xeon).", "Together these used 12 vCPU-hours.", "Its runs, timed or not, include those on the perfect crystal, but not any shared ones behind its element's energy."]}}